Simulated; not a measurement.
{"formula": "PbBeF4", "space_group": "I4_1/amd", "property": "effective masses", "method": {"name": "r²SCAN without spin–orbit coupling or phonons, as the bare bands' conductivity masses, averaged over each edge's carriers at 300 K", "program": "The DFT code and BoltzTraP2 26.3.1", "known_error": "Without spin–orbit coupling, masses in compounds of Tl, Pb, Bi, Po or At can be far off, and in our tests on two lead chalcogenides were about four times the measured ones or more."}, "notes": ["A carrier's mass is the harmonic mean over directions.", "The distance to the next band is the least at one k-point, among the states within 0.1 eV of the edge.", "Spin–orbit coupling on its heavy atoms can change the masses markedly.", "Coordinates of k are in the reciprocal axes of the conventional cell.", "The remaining notes are on the crystal's structure and ground state.", "Without spin–orbit coupling, the gap in r²SCAN of a halide of Tl or Pb is typically about 10% too narrow.", "With spin–orbit coupling a gap in r²SCAN is usually too narrow, so it needn't be nearer the real one than the gap without."], "values": {"electron_mass_mₑ": 1.7, "electron_masses_by_direction_mₑ": {"in the ab plane": 2.0, "along c": 1.3}, "electron_density_of_states_mass_mₑ": 6.1, "effective_density_of_conduction_states_at_300_K_per_cm3": 3.8e+20, "conduction_bottom_at": "near k = (0.28, 0.28, 0.53)", "distance_to_the_next_conduction_band_eV": 0.19, "hole_mass_mₑ": 2.7, "hole_masses_by_direction_mₑ": {"in the ab plane": 2.1, "along c": 6.7}, "hole_density_of_states_mass_mₑ": 8.0, "effective_density_of_valence_states_at_300_K_per_cm3": 5.7e+20, "valence_top_at": "near k = (0.36, 0.36, 0)", "distance_to_the_next_valence_band_eV": 0.0}, "structure": {"origin_choice": 2, "cell": {"a": 7.329, "c": 6.426}, "sites": [["Pb", "4a", 0, 0.75, 0.125], ["Be", "4b", 0, 0.25, 0.375], ["F", "16h", 0, 0.0816, 0.2263]], "relaxed_in": "r²SCAN", "starting_structure": "a calculated one from the Open Quantum Materials Database"}, "ground_state": {"method": "r²SCAN", "program": "dft", "energy_above_hull_meV_per_atom": 33, "magnetic_order": "none"}, "notes_on_the_results": {"notes": ["The remaining notes are on the crystal's structure and ground state.", "The crystal lies 33 meV per atom above another structure of this formula, one built by analogy with a form of SrBeF₄, in space group P2_1/c."]}, "run_times": {"this_property": ["r²SCAN single point with band energies, 2 runs (12 atoms, 4×4×4 k-mesh): 6 s (bands at 2 k-points) and 14 s (bands at 40 k-points) on 4 vCPUs (Intel Xeon).", "r²SCAN single point with band energies, 5 runs (12 atoms, 4×4×4 k-mesh): from 7 s (bands at 256 k-points) to 12 s (bands at 320 k-points) on 16 vCPUs, summing to 49 s.", "BoltzTraP2, band interpolation and Boltzmann transport (12 atoms, 4 bands, 651 irreducible k-points): 21 s on 4 vCPUs (AMD EPYC).", "Together these used 16 vCPU-minutes."]}}